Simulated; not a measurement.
{"subject": "Segregation of B as an interstitial to the coincidence interface of B20 CoSi(001) with Ru(0001)", "series": ["Guests as interstitials at the coincidence interface of B20 CoSi(001) with Ru(0001), in which the guest changes", "B as an interstitial at the interfaces of CoSi (B20), in which the other material or the faces that meet changes"], "method": "Plane-wave PAW r²SCAN, at a cutoff of 510 eV, with no spin–orbit coupling, zero-point energy or entropy. The periodic cell has 180 sites and one guest for every 0.96 nm² of the interface, 9.8 Å from its images. Its size is fixed, and its second interface, whose atoms are held, is 13.6 Å away across the CoSi. The learned potential PET-MAD proposed forms at the interface from 66 starts. r²SCAN relaxed 6 of those forms, mostly the likeliest to be lowest. The perfect crystal, in a cell of 128 sites, was searched likewise. The potential also started the guest on the host's sites, with that atom pushed into a hole or onto the face, and in further holes. Forms that DFT found lower from those are included. Throughout, the perfect crystal included, the guest is an added atom. It may prefer another sort of site, which isn't compared here. A guest beside a vacancy wasn't tried, and a large one may lie lower there. Nor was it tried on the sites of the Ru or inside that, where it may lie lower. Relaxations ran to 0.015 eV/Å, looser than the program's default, on 4 k-points with a Gaussian smearing of 0.25 eV. Each energy is a single point on 26 k-points, at a smearing of 0.15 eV, with a search for lower electronic states, extrapolated to no smearing. In those the program solves a few k-points and interpolates to the rest, which isn't its default, and the search's trials take a coarser mesh. The other cells' meshes are about as dense. The other methods are such single points on r²SCAN's lowest structures, scaled to their own volume of CoSi: PBEsol (390 eV, lengths × 1.0007) and RPBE (390 eV, lengths × 1.0174). Neighbours are an element's atoms up to 1.25 times as far as its nearest. A segregation energy is a form's energy less that of the guest's lowest form in the perfect crystal, so a negative one means that the interface binds it. The perfect crystal's lowest form was also relaxed in r²SCAN in a cell of 432 sites. That changes its lowest energy by -0.20 eV in r²SCAN, and the segregation energies count from there. PBEsol and RPBE take r²SCAN's change. Whether the guest would dissolve or precipitate isn't tested.", "known_errors": "In our tests on 6 cases at interfaces, twice the area moved the lowest segregation energy by 0.04 eV on average (8% of the mean size, and at most 0.11 eV), and the change in the work of separation by 0.07 eV on average (8% of the mean size, and at most 0.18 eV). Harder searches on other potentials found a form over 0.05 eV lower, in the bulk or at the interface, in none of 20 random cases, and on the faces in 4 of 20. None of those tests had a compound wire or SiO2. An added guest in a conducting compound has many forms. ", "lab_check": "Too few measurements could be compared to pass or fail our segregation energies at interfaces. Against the only one, a loosely measured enthalpy at Al's interface with Al₂O₃, r²SCAN bound the guest too weakly, by 57% of the measured size.", "clean_interface": {"method": "r²SCAN", "surface_cells_of_wire_and_partner": [5, 15], "angle_between_their_shortest_lattice_vectors_deg": 11.6, "wire_strain_percent": 0, "partner_principal_strains_percent": [2.5, -1.4], "wire_thickness_A": 13.6, "partner_thickness_A": 8.5, "wire_atoms_in_a_full_layer": 20, "wire_atoms_added_at_the_interface": 0, "wires_outer_layers": [{"atoms": 20, "spacing_from_the_partners_first_layer_A": 2.33}], "pairs_across_the_interface": {"Co-Ru": {"shortest_A": 2.32, "within_3.26_A": {"pairs_per_nm2": 27.1, "mean_A": 2.82}}, "Si-Ru": {"shortest_A": 2.28, "within_3.08_A": {"pairs_per_nm2": 25.0, "mean_A": 2.67}}}, "work_of_separation_J_m2": 3.57, "work_of_parting_one_layer_within_the_wire_J_m2": 3.4, "doubts": ["Some of these results are doubtful; see the notes after them."], "found_by": "learned potentials' searches over translations and the number of the wire's formula units, with the lowest forms relaxed in r²SCAN. The orientation and termination were chosen, and the interface was kept sharp.", "notes_on_the_results": {"doubts": ["It has an electronic state 0.23 eV a cell below the one in which it was relaxed."]}}, "doubts": ["Some of these results are doubtful; see the notes after them."], "in_the_perfect_crystal": [{"form": "interstitial", "r²SCAN": {"nearest_site_of_the_clean_cell_A": 1.64, "guest_to_neighbours_A": {"Si": [1.95, 1.95, 1.95], "Co": [1.98, 1.98, 1.98, 2.09]}, "guest_Voronoi_volume_A3": 7.0, "largest_move_of_the_host_A": 0.31, "guest_Bader_charge_e": -1.66}}], "at_the_interface": [{"form": "interstitial, 0.2 Å from the plane", "such_places_per_nm2": 1.04, "r²SCAN": {"nearest_site_of_the_clean_cell_A": 1.76, "guest_to_neighbours_A": {"Co": [1.95, 2.16], "Ru": [2.03, 2.11, 2.16], "Si": [2.25, 2.42, 2.49]}, "guest_Voronoi_volume_A3": 8.9, "largest_move_of_the_host_A": 0.21, "guest_Bader_charge_e": -0.25, "segregation_energy_eV": -2.74}}, {"form": "interstitial, 0.2 Å from the plane", "such_places_per_nm2": 1.04, "r²SCAN": {"nearest_site_of_the_clean_cell_A": 1.56, "guest_to_neighbours_A": {"Ru": [2.01, 2.12, 2.12], "Co": [2.04, 2.06], "Si": [2.06, 2.4]}, "guest_Voronoi_volume_A3": 8.7, "largest_move_of_the_host_A": 0.52, "guest_Bader_charge_e": -0.52, "segregation_energy_eV": -2.71}}, {"form": "interstitial, 0.3 Å from the plane", "such_places_per_nm2": 1.04, "r²SCAN": {"nearest_site_of_the_clean_cell_A": 1.63, "guest_to_neighbours_A": {"Co": [1.92, 2.08], "Ru": [2.06, 2.11, 2.15], "Si": [2.22, 2.36, 2.48]}, "guest_Voronoi_volume_A3": 8.8, "largest_move_of_the_host_A": 0.31, "guest_Bader_charge_e": -0.25, "segregation_energy_eV": -2.68}}, {"form": "interstitial, 0.2 Å from the plane", "such_places_per_nm2": 1.04, "r²SCAN": {"nearest_site_of_the_clean_cell_A": 1.62, "guest_to_neighbours_A": {"Co": [1.92, 2.17], "Ru": [2.03, 2.1, 2.17], "Si": [2.38, 2.39, 2.52]}, "guest_Voronoi_volume_A3": 9.4, "largest_move_of_the_host_A": 0.43, "guest_Bader_charge_e": -0.1, "segregation_energy_eV": -2.56}}, {"form": "interstitial, 0.3 Å from the plane", "such_places_per_nm2": 1.04, "r²SCAN": {"nearest_site_of_the_clean_cell_A": 1.63, "guest_to_neighbours_A": {"Si": [2.0, 2.06], "Ru": [2.08, 2.08, 2.13], "Co": [2.1, 2.39, 2.57]}, "guest_Voronoi_volume_A3": 8.6, "largest_move_of_the_host_A": 0.37, "guest_Bader_charge_e": -0.82, "segregation_energy_eV": -2.55}}, {"form": "interstitial, 0.1 Å from the plane", "such_places_per_nm2": 1.04, "r²SCAN": {"nearest_site_of_the_clean_cell_A": 1.55, "guest_to_neighbours_A": {"Co": [1.9, 2.04], "Ru": [2.05, 2.05, 2.08], "Si": [2.27, 2.29]}, "guest_Voronoi_volume_A3": 8.7, "largest_move_of_the_host_A": 0.41, "guest_Bader_charge_e": -0.17, "segregation_energy_eV": -2.36}}], "lowest_form": {"segregation_energy_eV": {"r²SCAN": -2.74, "PBEsol": -2.8, "RPBE": -2.57}, "agreement": "The methods agree on the sign. In r²SCAN, PBEsol and RPBE the interface binds the guest. They span 0.23 eV, or 8% of the largest."}, "cohesion": {"method": "The cell is parted between its two materials by 13 Å of vacuum, with a dipole correction, and relaxed. The change in the work of separation is the guest's energy on the faces less that in its lowest form at the interface (Rice and Wang's measure), so a positive one strengthens it and a negative one embrittles it. This is ideal brittle parting, with no plasticity, and it matters only as far as the guest gathers there. r²SCAN relaxed 7 of the potential's forms on the faces. The two materials stay joined at the cell's second interface.", "lab_check": "This sort missed its lab check, of the sign of a guest's effect on adhesion. With the guest in the lowest form that counted on either face, r²SCAN (in some cases r²SCAN+rVV10) had the right sign in 12 of 13 cases where it lowers a measured adhesion, and in 6 of 11 where it raises one (3 of 11 before we found values on oxides' faces unsound, and stopped counting them). With the guest kept on the wire's face those were 9 of 13 and 9 of 11. Most of the measurements are loose, and a bare face can be far more reactive than a real one.", "doubts": ["Some of these results are doubtful; see the notes after them."], "with_the_guest_on_the_face_of_the_wire": {"form": "added, 1.0 Å beneath the outermost plane of the face of CoSi, on a site of Si, whose atom it has pushed out", "r²SCAN": {"site_without_the_guest": {"neighbours": "6 Co at a mean 2.38 Å and 5 Si at a mean 2.76 Å"}, "guest_to_the_pushed_atom_A": 2.09, "guest_off_that_site_A": 0.54, "guest_to_neighbours_A": {"Co": [2.03, 2.14, 2.17, 2.29, 2.32], "Si": [2.09, 2.41, 2.42]}, "guest_Voronoi_volume_A3": 9.3, "largest_move_of_the_host_but_for_the_pushed_atom_A": 0.21, "guest_Bader_charge_e": -0.48, "change_in_work_function_eV": 0.09, "segregation_energy_eV": -2.02}, "change_in_work_of_separation_eV_per_guest": {"r²SCAN": 0.71, "PBEsol": 0.85, "RPBE": 0.81}, "at_this_coverage": {"r²SCAN": {"J_m2": 0.12, "percent_of_the_clean_work": 3.3}}, "agreement": "The methods agree on the sign. In r²SCAN, PBEsol and RPBE it raises the work of this parting, which isn't the easiest. They span 0.14 eV, or 16% of the largest."}, "with_the_guest_on_the_face_of_the_other_material": {"form": "added, 1.1 Å beyond the outermost plane of the face of Ru", "r²SCAN": {"guest_to_neighbours_A": {"Ru": [2.0, 2.0, 2.02]}, "largest_move_of_the_host_A": 0.14, "guest_Bader_charge_e": 0.03, "change_in_work_function_eV": 0.16, "segregation_energy_eV": -2.98}, "change_in_work_of_separation_eV_per_guest": {"r²SCAN": -0.25, "PBEsol": 0.03, "RPBE": -0.06}, "at_this_coverage": {"r²SCAN": {"J_m2": -0.04, "percent_of_the_clean_work": -1.2}}, "agreement": "In r²SCAN and RPBE it lowers the work of separation of the interface. In PBEsol the value is within 0.05 eV of zero. They span 0.28 eV, or 112% of the largest."}, "notes_on_the_results": {"doubts": ["In r²SCAN and RPBE, on the faces, the cell without the guest is magnetic, which may be an artefact.", "The clean CoSi parts more easily within itself, so this isn't where the joint would break, and its own atoms may also gain by staying on the other face."]}}, "structure": {"about": "The lowest form at the interface, relaxed in r²SCAN, in Å, from the guest outwards. The interface is normal to z.", "cell": [[8.764, 4.382, 0.0], [-4.382, 8.764, 0.0], [-0.445, -0.532, 22.014]], "atoms": "B 0.00 0.00 0.00; Co -0.03 -0.91 -1.73; Ru -1.03 0.93 1.48; Ru 1.67 0.05 1.28; Co -1.41 1.41 -0.82; Ru -0.44 -1.76 1.18; Si 0.77 1.46 -1.53; Si -2.13 -0.84 -0.80; Si 2.17 -0.93 -0.78; Ru 1.09 2.62 1.10; Co 2.89 1.30 -0.78; Si 0.83 -3.01 -1.33; Co -1.33 -3.03 -0.89; Ru 0.14 -0.28 3.44; Ru -3.10 -0.83 1.30; Co 2.07 0.10 -2.90; Ru 2.22 -2.58 1.31; Co -2.31 0.10 -2.90; Si -0.06 0.07 -3.79; Co -0.10 3.57 -1.60; Si -1.47 -2.14 -2.99; Ru -1.43 3.52 1.23; Si -1.44 2.28 -2.96; Ru -3.57 1.78 0.93; Si -3.63 1.38 -1.52; Ru -0.43 2.40 3.42; Ru 2.14 1.54 3.36; Si 2.12 3.63 -0.75; Ru -2.60 0.63 3.39; Ru -1.93 -1.97 3.33; Si -2.43 3.54 -0.83; Ru 3.76 1.82 1.34; Ru -2.46 -3.46 1.25; Co 3.06 -3.09 -0.84; Ru 0.66 -2.89 3.30; Ru 0.15 -4.31 1.07; Ru 2.74 -1.11 3.33; Co 0.83 -2.07 -3.86; Ru 4.30 -0.85 1.11; Co 0.81 2.32 -3.80; Co 4.29 -0.83 -1.66; Si 2.95 -2.14 -2.96; Si 2.97 2.25 -2.91; Co -4.46 -0.88 -1.51; Si -3.63 -3.01 -1.09; Ru 0.48 5.30 1.12; Co -1.39 1.41 -5.08; Co -0.14 -5.21 -1.67; Ru 1.55 4.13 3.31; Ru -3.12 3.23 3.27; Co 2.05 -4.27 -2.92; Ru 3.19 4.40 1.30; Si 2.13 -0.74 -5.15; Co -3.58 -2.05 -3.83; Ru -1.01 0.89 5.49; Co -2.35 -4.25 -2.90; Si -2.27 -0.74 -5.14; Si -2.30 -5.14 -0.74; Si -0.08 -4.29 -3.75; Si 4.31 0.10 -3.75; Ru 1.70 0.03 5.46; Co -3.59 2.32 -3.81; Co 2.08 4.49 -2.89; Ru -0.38 -1.77 5.49; Si -4.46 0.06 -3.71; Si -0.07 4.47 -3.72; Ru -1.35 -4.61 3.32; Ru -4.57 -1.12 3.47; Ru 4.77 0.60 3.33; Co -5.75 1.40 -0.79; Ru 3.33 -3.75 3.33; Co -0.12 -0.78 -6.01; Co 2.99 1.41 -5.08; Si 0.82 5.83 -1.45; Co -1.39 -2.99 -5.11; Si 0.76 1.46 -5.94; Ru 1.10 2.68 5.51; Ru -2.94 -0.84 5.51; Ru -5.10 1.48 3.39; Ru 2.25 -2.59 5.41; Ru -1.81 -6.15 1.33; Ru 5.33 -2.03 3.27; Co 3.00 -2.99 -5.09; Si 2.12 3.64 -5.12; Ru -1.60 3.55 5.42; Si 0.75 -2.93 -5.97; Si -2.27 3.64 -5.14; Co 5.19 -2.06 -3.82; Ru 3.69 1.74 5.43; Ru -3.59 1.78 5.48; Ru -2.44 -3.43 5.40; Si -5.84 2.27 -2.95; Ru 4.28 -0.88 5.42; Ru 0.21 -4.39 5.41; Co -0.12 3.60 -5.99; Si -3.64 1.46 -5.94; Co 4.27 -0.78 -6.00; Co -4.51 -0.78 -5.99; Ru 0.15 -0.18 7.55; Si -3.63 -2.93 -5.95; Co 2.08 0.14 -7.27; Si -2.27 -5.12 -5.13; Ru 0.50 5.27 5.47; Co -2.32 0.15 -7.26; Ru 3.07 4.42 5.47; Si -1.44 -2.10 -7.33; Si -1.44 2.29 -7.31; Co -5.77 1.39 -5.07; Ru -0.54 2.40 7.47; Co -0.13 -5.16 -6.00; Ru 2.13 1.51 7.58; Ru 0.76 -2.98 7.46; Si -0.07 0.10 -8.11; Ru -2.52 0.63 7.70; Si 2.95 -2.10 -7.33; Ru 2.69 -1.15 7.65; Si 2.95 2.28 -7.32; Ru -2.00 -2.01 7.78; Ru -1.85 -6.11 5.37; Si 0.75 5.84 -5.95; Co 0.81 -2.05 -8.18; Co 0.81 2.34 -8.17; Co 2.07 -4.25 -7.28; Co -2.31 -4.24 -7.28; Ru -4.53 -1.18 7.45; Co 2.07 4.52 -7.26; Ru -3.13 3.26 7.58; Ru -1.45 -4.63 7.45; Ru 4.80 0.64 7.47; Ru 1.57 4.13 7.77; Ru 3.27 -3.74 7.55; Co -3.58 -2.05 -8.19; Si -0.07 -4.28 -8.15; Si 4.32 0.09 -8.14; Co -3.58 2.36 -8.18; Si -4.45 0.10 -8.12; Ru -5.22 1.52 7.52; Si -0.07 4.47 -8.13; Ru 5.43 -1.95 7.45; Si -5.83 2.29 -7.31; Co -1.37 1.43 -9.43; Si -0.66 -0.31 9.67; Co 0.45 1.77 9.59; Si -2.27 -0.71 -9.50; Si 2.14 -0.74 -9.54; Co 0.27 -2.37 9.59; Co 5.19 -2.04 -8.19; Co -1.38 -2.97 -9.47; Co 3.03 1.41 -9.45; Si 3.91 -0.33 9.51; Si -0.40 3.94 9.52; Co -0.13 -0.74 -10.30; Si -1.82 1.86 10.01; Co 3.01 -2.97 -9.46; Si 2.14 3.66 -9.49; Si 0.78 1.46 -10.28; Si -2.25 3.66 -9.56; Co 1.71 -0.34 10.37; Co -3.97 1.86 9.62; Si 2.51 -2.54 9.98; Si -0.38 -4.70 9.50; Co -4.00 -2.49 9.58; Si 2.58 1.80 10.23; Si -4.95 -0.25 9.53; Si -1.88 -2.58 10.27; Si 0.77 -2.89 -10.34; Co -2.77 -0.30 10.41; Co -0.11 3.59 -10.38; Co 4.73 -2.62 9.56; Si -3.63 1.51 -10.29; Si -2.25 -5.11 -9.56; Co -5.75 1.43 -9.43; Co 4.27 -0.78 -10.40; Co -4.50 -0.74 -10.34; Si -3.61 -2.91 -10.33; Co 1.68 4.06 10.46; Co 1.70 -4.67 10.32; Co -0.12 -5.12 -10.39; Co -2.70 -4.73 10.28; Si 0.75 5.84 -10.30; Si -6.23 1.83 10.04"}, "notes_on_the_results": {"doubts": ["r²SCAN gives CoSi moments here that are probably that functional's error, and which have moved its values at such interfaces by up to about 30%. So the other methods are the better guide.", "In r²SCAN, at the interface, the cell without the guest is magnetic, which may be an artefact."]}, "run_times": ["relaxations with the learned potential PET-MAD, which propose the guest's sites, 4 runs (128 to 180 atoms): 180 to 555 s each on 16 vCPUs (AMD EPYC, Intel Xeon).", "r²SCAN relaxation, 13 runs (128 to 181 atoms): 77 to 2,074 s each on 8 vCPUs (AMD EPYC, Intel Xeon).", "r²SCAN single point, with a search for lower electronic states, in the DFT code, 4 runs (128 to 180 atoms): 32 to 241 s each on one H200.", "r²SCAN single point, with a search for lower electronic states, in the DFT code (129 atoms): 543 s on 16 vCPUs (Intel Xeon).", "PBEsol stresses of the perfect crystal, for its lattice, in the DFT code (8 atoms): 11 s on 16 vCPUs (AMD EPYC).", "PBEsol single point, with a search for lower electronic states, in the DFT code, 2 runs (128 to 129 atoms): 222 to 338 s each on 16 vCPUs (AMD EPYC, Intel Xeon).", "RPBE stresses of the perfect crystal, for its lattice, in the DFT code (8 atoms): 11 s on 16 vCPUs (AMD EPYC).", "RPBE single point, with a search for lower electronic states, in the DFT code, 2 runs (128 to 129 atoms): 271 to 288 s each on 16 vCPUs (AMD EPYC).", "r²SCAN single point, with a search for lower electronic states, in the DFT code, in which at least one calculation stopped for want of memory (180 atoms): 9,975 s on 16 vCPUs (AMD EPYC).", "r²SCAN single point, with a search for lower electronic states, in the DFT code, 6 runs (181 atoms): 830 to 4,608 s each on 32 vCPUs (AMD EPYC, Intel Xeon).", "PBEsol single point, with a search for lower electronic states, in the DFT code, 4 runs (181 atoms): 21 to 49 s each on one H100.", "PBEsol single point, with a search for lower electronic states, in the DFT code, 2 runs (180 atoms): 18 to 30 s each on one H200.", "RPBE single point, with a search for lower electronic states, in the DFT code, 4 runs (181 atoms): 34 to 55 s each on one H100.", "RPBE single point, with a search for lower electronic states, in the DFT code, 2 runs (180 atoms): 23 to 43 s each on one H200.", "r²SCAN relaxation (180 atoms): 33 s on one H200.", "r²SCAN relaxation, 15 runs (180 to 433 atoms): 20 to 68 s each on one H100.", "r²SCAN single point, with a search for lower electronic states, in the DFT code, 6 runs (129 to 433 atoms): 39 to 178 s each on one H100."]}